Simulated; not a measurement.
{"formula": "TiV3O9", "space_group": "C2/c", "property": "surface energy and work function", "of": {"face": "(1 1 0)", "terminations": ["O, with O at 0.46 Å and O at 0.67 Å beneath it as cut", "O, with V at 0.21 Å beneath it as cut"]}, "method": {"name": "r²SCAN on a slab", "program": "dft", "known_error": "In our r²SCAN tests on four faces of Fe and Ni, work functions were 0.25 to 1.0 eV too low, and Fe's mean surface energy matched measurement; other magnets' are untested."}, "notes": ["The slab was started in the crystal's magnetic order, and no other was tried at the face.", "The surface stress is rough: in our test on one face of a metal, it went from 0.8 to 1.9 N/m with the mesh and the thickness.", "The cut parts a slightly buckled plane of atoms, and a face that ends in the whole plane can have very different values.", "The cut breaks 4.5 V–O (1.69 to 1.79 Å) and 3.0 Ti–O (1.94 to 1.97 Å) bonds per nm², for the two new faces together.", "The slab's two sides differ, so its energy and stress are their means, and any pair of numbers is in the order of the terminations.", "In r²SCAN+U (U = 1.4 eV on Ti and 1 eV on V) the crystal has a gap of 0.35 eV. Here it's relaxed and cut without the U, which our slabs keep only for closed shells, or for magnets with a clear gap. The slab's d or f electrons may still have settled in other orbitals than the crystal's, which isn't checked directly.", "The slab's atoms weren't shaken in DFT, so any distortion that orders the orbitals at the face may have been missed. In our tests with a U on six faces whose ions have a choice of orbitals, shaking lowered two surface energies, by 12 and 23%.", "The slab is bare and stoichiometric. A learned potential (PET-OMat) chose its cut and starting positions, from which r²SCAN relaxed it, with its middle held. A reconstruction may have been missed, and no other thickness was tried.", "The remaining notes are on the crystal's structure and ground state.", "Without a U, r²SCAN can turn an insulating oxide or halide with moments into a metal.", "r²SCAN can give a metal moments that are too large, or that the real one lacks, and can choose the wrong order."], "caution": "Some of these results are doubtful; see the notes after them.", "values": {"mean_surface_energy_J_per_m2": 0.63, "work_function_eV": [6.65, 5.18], "mean_tensile_surface_stress_averaged_over_directions_N_per_m": 0.6, "outer_atoms_move_out_from_slab_middle_A": [{"O": -0.12}, {"O": -0.66}]}, "structure": {"cell": {"a": 14.094, "b": 6.985, "c": 10.095, "beta": 126.3}, "sites": [["Ti", "4c", 0.25, 0.25, 0], ["V", "4e", 0, 0.4727, 0.25], ["V", "8f", 0.1224, 0.099, 0.1808], ["O", "4a", 0, 0, 0], ["O", "8f", 0.0696, 0.3266, 0.193], ["O", "8f", 0.1035, 0.3869, 0.9069], ["O", "8f", 0.1634, 0.0392, 0.844], ["O", "8f", 0.2306, 0.1296, 0.1578]], "relaxed_in": "r²SCAN", "starting_structure": "a calculated one from the Alexandria database", "slab": {"atoms": 52, "thickness_A": 11.9, "surface_cell": {"a": 7.87, "b": 8.92, "gamma": 106.4}}}, "ground_state": {"method": "r²SCAN", "program": "dft", "energy_above_hull_meV_per_atom": 40, "magnetic_order": "ferromagnetic"}, "notes_on_the_results": {"notes": ["Relaxing forms new V–O bonds of 1.84 Å in place of severed ones.", "It moves O atoms by up to 3.1 Å, so the values are of a face that has rearranged, and may no longer end as it was cut.", "Another cut of this face gives 0.61 J/m², as the mean of its two sides.", "The remaining notes are on the crystal's structure and ground state.", "The crystal's relaxation began in space group Cc with 26 atoms in the primitive cell, and ended within 0.03 Å of the higher symmetry of space group C2/c.", "The ground state's Fermi level lies about 0.5 eV above a gap of about 2.2 eV, with 2 electrons between them for every 26 atoms."]}, "run_times": {"this_property": ["The learned potential PET-OMat, first guess at the structure, which DFT may not use (26 atoms): 13 s on 4 vCPUs (AMD EPYC).", "The learned potential PET-OMat, screening and relaxations of candidate slabs, 4 runs: from 2.3 min (at most 96 atoms, 1 face) to 11 min (at most 96 atoms, 12 faces) on 16 vCPUs (AMD EPYC), summing to 25 min.", "r²SCAN relaxation in a fixed cell, 5 runs (spin-polarised, cell with vacuum): from 6.9 min (52 atoms, 25 k-points, 10 steps) to 15 min (52 atoms, 30 k-points, 18 steps) on 16 vCPUs (AMD EPYC), summing to 49 min.", "r²SCAN single point, 8 runs (spin-polarised): from 2.0 min (52 atoms, 56 k-points, cell with vacuum) to 6.0 min (52 atoms, 49 k-points, cell with vacuum) on 16 vCPUs (AMD EPYC), summing to 33 min.", "Together these used 29 vCPU-hours.", "These runs were for 5 cuts of its faces together."]}}